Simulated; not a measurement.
{"formula": "YRhIr", "space_group": "Imma", "property": "surface energy and work function", "of": {"face": "(0 0 1)", "termination": "half a plane of Rh, with Y at 0.93 Å beneath it as cut"}, "method": {"name": "r²SCAN on a slab", "program": "dft", "known_error": "In our r²SCAN tests, work functions were 0.2 eV too low on average and up to 0.7 (37 faces of 16 crystals), and five elements' mean surface energies within 21% of measurement; compounds' are untested."}, "notes": ["The surface stress is rough: in our test on one face of a metal, it went from 0.8 to 1.9 N/m with the mesh and the thickness.", "The cut leaves half of one plane on each side, and a face that ends in a whole plane can have very different values.", "The cut breaks 21.3 Y–Rh (3.11 to 3.13 Å), 14.2 Rh–Ir (2.66 Å), 14.2 Y–Ir (3.12 Å) and 7.1 Y–Y (3.24 Å) bonds per nm², for the two new faces together.", "The slab is bare and stoichiometric. A learned potential (PET-OMat) chose its cut and starting positions, from which r²SCAN relaxed it. A reconstruction may have been missed, and no other thickness was tried.", "The values leave out spin–orbit coupling."], "structure": {"cell": {"a": 5.313, "b": 5.303, "c": 7.538}, "sites": [["Y", "4e", 0, 0.25, 0.6239], ["Rh", "4a", 0, 0, 0], ["Ir", "4c", 0.25, 0.25, 0.25]], "relaxed_in": "r²SCAN", "starting_structure": "a calculated one from the Alexandria database", "slab": {"atoms": 48, "thickness_A": 15.1, "surface_cell": {"a": 5.3, "b": 10.63, "gamma": 90.0}}}, "values": {"surface_energy_J_per_m2": 2.02, "work_function_eV": 3.67, "tensile_surface_stress_averaged_over_directions_N_per_m": 2.7, "outer_atoms_move_out_from_slab_middle_A": {"Rh": -0.17}}, "ground_state": {"method": "r²SCAN", "program": "dft", "energy_above_hull_meV_per_atom": 0, "magnetic_order": "none"}, "notes_on_the_results": {"notes": ["Another cut of this face gives 2.07 J/m², as the mean of its two sides."]}, "run_times": {"this_property": ["The learned potential PET-OMat, first guess at the structure, which DFT may not use (6 atoms): 9 s on 4 vCPUs (AMD EPYC).", "The learned potential PET-OMat, screening and relaxations of candidate slabs, 3 runs (at most 112 atoms): from 32 s (1 face) to 3.4 min (12 faces) on 16 vCPUs, summing to 4.8 min.", "r²SCAN relaxation in a fixed cell, 7 runs (cell with vacuum): from 21 s (24 atoms, 49 k-points, 5 steps) to 2.2 min (48 atoms, 28 k-points, 6 steps) on 16 vCPUs, summing to 8.6 min.", "r²SCAN single point, 12 runs: from 19 s (6 atoms, 2,178 k-points) to 3.1 min (48 atoms, 66 k-points, cell with vacuum) on 16 vCPUs, summing to 15 min.", "r²SCAN single point, 2 runs (6 atoms, 1,815 k-points): 92 to 95 s each on 4 vCPUs (Intel Xeon).", "Together these used 7.9 vCPU-hours.", "These runs were for 7 cuts of its faces together."]}}